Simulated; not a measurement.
{"formula": "Ba5Re3O15Br", "space_group": "P6_3cm", "property": "electric field gradients and quadrupole couplings", "method": {"name": "r²SCAN", "program": "dft", "known_error": "In our tests on 74 crystals, 83 quadrupole couplings of various elements lay typically 10% from the measured ones, and within 25% four times in five, though small ones can be far off."}, "notes": ["The gradients are for atoms at rest. Vzz is the tensor's principal value of largest size. A coupling is the size of eQVzz/h, for the isotope's tabulated quadrupole moment Q (Stone, IAEA, INDC(NDS)-0833, 2021). A site's number counts its element's sites in the structure's order. The gradients are calculated with harder PAW data than usual, which can change the gradients at elements other than Re by about a tenth.", "Spin–orbit coupling is left out, which can move the gradients at and beside Re. In our tests it moved some heavy elements' by next to nothing, and Bi's in Bi₂Se₃ by over half.", "The remaining notes are on the crystal's structure and ground state.", "The gap in r²SCAN is typically 20 to 30% too narrow, by our tests."], "values": {"sites": {"Ba1": {"Vzz_1e21_V_per_m2": -1.07, "asymmetry": 0.0, "isotope": "137Ba", "quadrupole_coupling_size_MHz": 6.09, "highest_NQR_line_MHz": 3.04}, "Ba2": {"Vzz_1e21_V_per_m2": -4.76, "asymmetry": 0.06, "isotope": "137Ba", "quadrupole_coupling_size_MHz": 27.1, "highest_NQR_line_MHz": 13.6}, "Re": {"Vzz_1e21_V_per_m2": 43.8, "asymmetry": 0.02, "Vzz_axis": "towards a neighbouring O", "isotope": "187Re", "quadrupole_coupling_size_MHz": 2053, "highest_NQR_line_MHz": 616}, "O1": {"Vzz_1e21_V_per_m2": 3.81, "asymmetry": 0.08, "isotope": "17O", "quadrupole_coupling_size_MHz": 2.36, "highest_NQR_line_MHz": 0.706}, "O2": {"Vzz_1e21_V_per_m2": 5.49, "asymmetry": 0.55, "isotope": "17O", "quadrupole_coupling_size_MHz": 3.4, "highest_NQR_line_MHz": 0.968}, "O3": {"Vzz_1e21_V_per_m2": 5.4, "asymmetry": 0.44, "isotope": "17O", "quadrupole_coupling_size_MHz": 3.34, "highest_NQR_line_MHz": 0.968}, "Br": {"Vzz_1e21_V_per_m2": -0.39, "asymmetry": 0.0, "isotope": "79Br", "quadrupole_coupling_size_MHz": 2.9, "highest_NQR_line_MHz": 1.45}}}, "structure": {"cell": {"a": 11.018, "c": 7.823}, "sites": [["Ba", "4b", "1/3", "2/3", 0], ["Ba", "6c", 0.2672, 0, 0.2403], ["Re", "6c", 0.3923, 0, 0.7947], ["O", "6c", 0.2994, 0, 0.6154], ["O", "12d", 0.1301, 0.5523, 0.2558], ["O", "12d", 0.1311, 0.3903, 0.9348], ["Br", "2a", 0, 0, 0.472]], "relaxed_in": "r²SCAN", "starting_structure": "a measured one from the Crystallography Open Database"}, "ground_state": {"method": "r²SCAN", "program": "dft", "energy_above_hull_meV_per_atom": 0, "magnetic_order": "none"}, "notes_on_the_results": {"notes": ["Among the atoms of Re, Vzz lies along 6 different directions.", "By Löwdin's projections, Re's d orbitals hold 4.56 electrons, and dxy + dx²−y² − (dxz + dyz)/2 − dz² is −0.07, with z along the axis of Vzz. These counts move charge from anions to cations, so they compare only between sites with like neighbours, and to about 0.03 electron. A positive imbalance makes Vzz more positive, but uneven p orbitals, which aren't counted, often outweigh it."]}, "run_times": {"this_property": ["r²SCAN single point with electric field gradients (48 atoms, 80 k-points, 800 eV cutoff): 1.8 min on 16 vCPUs (AMD EPYC).", "r²SCAN single point (48 atoms, 80 k-points): 43 s on 16 vCPUs (AMD EPYC).", "Together these used 41 vCPU-minutes."]}}